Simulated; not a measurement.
{"material": "Ta on BP(001)", "family": "semiconductors under one contact", "design": {"semiconductor": "BP", "face": "(001)", "contact": "Ta"}, "name": "Ta on BP(001)", "semiconductor": "BP", "semiconductor_face": "(001)", "contact": "Ta", "contact_structure": "bcc", "contact_space_group": "Im-3m", "spin": "none, so any magnetic order is left out", "terminating_element": null, "segregated_element": null, "method": "Periodic cells of alternating semiconductor and contact, each with two interfaces and its own orientation of the contact, which takes the strain. The learned potential PET-MAD chose each cell's endings and arrangement. Our DFT code then relaxed all but the semiconductor's middle in r²SCAN (PAW, 480 eV). A barrier joins r²SCAN's Fermi level to the bulk's HSE06 band edges through the electrostatic potential in that middle, with spin–orbit coupling in the valence edge. It and the interface energy are means of the cell's two interfaces. The interface energy is against the bulk semiconductor and the strained contact, whose strain energy is the learned potential's, at the chemical potentials given, which are in the middle of any range that is left free, and against the pure element for any added atoms. That with no reservoir has each cell at the potentials that favour it least, of those that the two crystals allow. A relaxation has settled once its forces are under 0.12 eV/Å and the next step promises under 0.03 eV, or once they are under 0.35 eV/Å and two steps have gained under 0.03 eV.", "check_against_measurements": {"summary": "The calculated electron barriers were compared with 84 published values, for cleanly laid metals and a few silicides on 16 semiconductors, and their difference between two semiconductors under one contact was 0.42 eV off (root mean square), or 0.38 eV without two partly finished cases. Diamond, SiC, GaN and ZnO were then set aside, as their barriers had been 0.6 to 1.2 eV off in separate checks of changing the contact, and on the other eleven it was 0.30 eV off, against 0.58 eV for predicting none, with barriers that were 0.16 eV too low on average, and nearly 0.4 eV on ZnS, ZnTe and CdTe. The difference between two contacts on one III–V crystal was worse than predicting none, and so was that between two nitrides or other such compounds on Si or Ge. On Ge, counting a later comparison, six of the seven contacts that were calculated under 0.35 eV measure 0.49 to 0.60. The ordered alloys, InAs, GaSb, AlSb, AlP, BP, BAs, BeTe, CdSe, the polar faces of CdS, compound contacts on any of these but Si and Ge, hole barriers, interface energies and the effect of changing the face are unchecked.", "properties": {"electron barrier": {"bar": "missed, with an error in a change of 0.42 eV, against a bar of 0.40 and 1.50 for predicting no change, once two partly finished cases are counted", "least_change_taken_as_resolved": "0.45 eV"}}, "failed": {"a barrier's change between two contacts on one III–V crystal": "an error in a change of 0.22 eV, against a bar of 0.40 and 0.17 for predicting no change", "a barrier's change between two nitrides or other such compounds on Si or Ge": "an error in a change of 0.36 eV, against a bar of 0.40 and 0.26 for predicting no change"}}, "notes": ["with one cell, the barrier is that of the arrangement found, and another search could give a different one", "every interface is clean and at 0 K; the search lets the outer 3 to 4 Å of each crystal mix, which for a reactive metal can take up most or all of the contact, as that may be only 11 Å thick", "the search is short and can miss the lowest arrangement, and the barriers have no image lowering or band bending", "the k-mesh is shifted to leave out the zone's centre, so states at a band's very edge aren't sampled; a negative barrier means that the Fermi level lies in the band, and its size is rough", "VASP supplied the band edges' small steps from the k-mesh to the true extrema, and the spin–orbit shift"], "caution": "Some of these results are doubtful; see the notes after them.", "electron_barrier_eV": 0.47, "hole_barrier_eV": 1.48, "hse06_band_gap_eV": 1.95, "interface_energy_J_per_m2": 0.23, "interface_energy_with_no_reservoir_J_per_m2": 0.41, "values_are": "means over the cells", "cells_without_a_result": 0, "barrier_standard_error_eV": 0.35, "barrier_standard_error_is": "from the difference between a cell's two interfaces", "chemical_potentials_against_the_elements_eV": {"B": -0.48, "P": -0.48, "Ta": 0.0}, "cells": [{"contact_face": "(100)", "contact_strains_percent": [-3.0, -3.0], "area_angstrom2": 41.1, "formula": "B34P36Ta32", "electron_barrier_eV": 0.47, "hole_barrier_eV": 1.48, "interface_energy_J_per_m2": 0.23, "rough_electron_barriers_at_the_semiconductors_upper_and_lower_faces_from_the_field_in_its_middle_eV": [0.12, 0.82], "k_mesh": [4, 4, 1], "largest_force_eV_per_angstrom": 0.106, "relaxation_settled": true, "thickest_mixed_layer_angstrom": 0.0, "contact_atoms": 32, "contact_atoms_over_3.6_angstrom_from_the_semiconductors": 16, "structure_from_the_learned_potential": {"lattice_angstrom": [[6.409, 0.0, 0.0], [0.0, 6.409, 0.0], [0.006, 1.618, 33.266]], "species": ["Ta", "Ta", "Ta", "Ta", "Ta", "Ta", "Ta", "Ta", "P", "P", "P", "P", "B", "B", "P", "P", "P", "P", "B", "B", "B", "B", "P", "P", "P", "P", "B", "B", "B", "B", "P", "P", "P", "P", "B", "B", "B", "B", "P", "P", "P", "P", "B", "B", "B", "B", "P", "P", "P", "P", "B", "B", "B", "B", "P", "P", "P", "P", "B", "B", "B", "B", "P", "P", "P", "P", "B", "B", "B", "B", "P", "P", "P", "P", "B", "B", "B", "B", "Ta", "Ta", "Ta", "Ta", "Ta", "Ta", "Ta", "Ta", "Ta", "Ta", "Ta", "Ta", "Ta", "Ta", "Ta", "Ta", "Ta", "Ta", "Ta", "Ta", "Ta", "Ta", "Ta", "Ta"], "cartesian_positions_angstrom": [[4.76, 3.2, -12.976], [1.655, 3.2, -12.976], [4.758, 6.405, -12.964], [1.657, 6.405, -12.966], [0.004, 1.587, -11.41], [0.004, 4.818, -11.41], [3.207, 1.606, -10.887], [3.208, 4.798, -10.888], [4.921, 3.202, -10.25], [1.494, 3.203, -10.246], [4.896, 6.407, -10.184], [1.52, 6.407, -10.18], [0.002, 3.206, -8.974], [0.004, 0.002, -8.931], [3.205, 2.052, -8.005], [3.206, 4.356, -8.003], [6.41, 4.791, -7.852], [6.41, 1.62, -7.852], [1.639, 4.758, -6.808], [1.639, 1.651, -6.809], [4.771, 4.759, -6.808], [4.771, 1.652, -6.809], [1.653, -0.0, -5.721], [1.597, 3.204, -5.623], [4.759, 0.001, -5.722], [4.815, 3.205, -5.622], [3.205, 3.205, -4.514], [3.206, 0.0, -4.537], [6.41, 3.205, -4.503], [6.41, 0.0, -4.586], [3.205, 4.807, -3.399], [3.205, 1.602, -3.399], [6.409, 4.807, -3.399], [6.409, 1.602, -3.399], [4.807, 1.602, -2.266], [4.807, 4.807, -2.266], [1.602, 1.602, -2.266], [1.602, 4.807, -2.266], [4.807, 3.205, -1.133], [4.807, 0.0, -1.133], [1.602, 3.205, -1.133], [1.602, 0.0, -1.133], [0.0, 0.0, 0.0], [0.0, 3.205, 0.0], [3.205, 0.0, 0.0], [3.205, 3.205, 0.0], [0.0, 1.602, 1.133], [0.0, 4.807, 1.133], [3.205, 1.602, 1.133], [3.205, 4.807, 1.133], [1.602, 4.807, 2.266], [1.602, 1.602, 2.266], [4.807, 4.807, 2.266], [4.807, 1.602, 2.266], [1.602, 0.0, 3.399], [1.602, 3.205, 3.399], [4.807, 0.0, 3.399], [4.807, 3.205, 3.399], [3.204, 3.205, 4.533], [3.204, 0.0, 4.533], [-0.0, 3.205, 4.533], [-0.0, 0.0, 4.533], [3.204, 4.806, 5.664], [3.204, 1.602, 5.664], [-0.001, 4.806, 5.664], [-0.001, 1.602, 5.664], [1.601, 4.808, 6.783], [4.806, 4.808, 6.783], [4.806, 1.604, 6.783], [1.601, 1.604, 6.783], [4.808, 3.205, 7.949], [1.604, 3.205, 7.949], [1.604, 6.41, 7.949], [4.808, 6.41, 7.949], [0.0, 3.206, 9.203], [0.0, 0.002, 9.203], [3.205, 0.001, 9.203], [3.205, 3.206, 9.203], [4.812, 4.807, 10.007], [1.607, 4.807, 10.007], [1.607, 1.602, 10.007], [4.812, 1.602, 10.007], [3.208, 3.206, 11.703], [0.004, 3.206, 11.702], [0.004, 6.41, 11.702], [3.208, 6.41, 11.703], [1.606, 1.604, 13.408], [1.606, 4.809, 13.408], [4.812, 1.604, 13.408], [4.812, 4.809, 13.408], [0.006, 3.209, 15.154], [0.006, 6.414, 15.154], [3.211, 3.209, 15.144], [3.211, 6.414, 15.144], [4.814, 4.814, 16.873], [4.815, 1.61, 16.871], [1.611, 4.814, 16.874], [1.611, 1.609, 16.872], [3.214, 6.419, 18.577], [3.214, 3.212, 18.576], [0.008, 6.42, 18.617], [0.008, 3.214, 18.617]]}, "structure_relaxed_in_r2scan": {"lattice_angstrom": [[6.409, 0.0, 0.0], [0.0, 6.409, 0.0], [0.005, 1.606, 33.405]], "species": ["Ta", "Ta", "Ta", "Ta", "Ta", "Ta", "Ta", "Ta", "P", "P", "P", "P", "B", "B", "P", "P", "P", "P", "B", "B", "B", "B", "P", "P", "P", "P", "B", "B", "B", "B", "P", "P", "P", "P", "B", "B", "B", "B", "P", "P", "P", "P", "B", "B", "B", "B", "P", "P", "P", "P", "B", "B", "B", "B", "P", "P", "P", "P", "B", "B", "B", "B", "P", "P", "P", "P", "B", "B", "B", "B", "P", "P", "P", "P", "B", "B", "B", "B", "Ta", "Ta", "Ta", "Ta", "Ta", "Ta", "Ta", "Ta", "Ta", "Ta", "Ta", "Ta", "Ta", "Ta", "Ta", "Ta", "Ta", "Ta", "Ta", "Ta", "Ta", "Ta", "Ta", "Ta"], "cartesian_positions_angstrom": [[4.762, 3.204, -13.021], [1.648, 3.204, -13.022], [4.761, 6.408, -13.013], [1.649, 6.408, -13.013], [0.0, 1.592, -11.444], [0.0, 4.816, -11.443], [3.205, 1.606, -10.886], [3.205, 4.802, -10.886], [4.916, 3.204, -10.264], [1.494, 3.204, -10.263], [4.903, 6.409, -10.202], [1.507, 6.409, -10.202], [0.0, 3.204, -8.988], [0.0, -0.0, -8.943], [3.205, 2.025, -8.015], [3.205, 4.384, -8.015], [6.41, 4.79, -7.855], [6.41, 1.619, -7.855], [1.642, 4.762, -6.813], [1.643, 1.647, -6.813], [4.768, 4.762, -6.813], [4.768, 1.647, -6.813], [1.647, 0.0, -5.718], [1.598, 3.205, -5.631], [4.763, -0.0, -5.718], [4.811, 3.205, -5.631], [3.205, 3.205, -4.515], [3.205, -0.0, -4.537], [6.409, 3.205, -4.506], [6.41, -0.0, -4.583], [3.205, 4.807, -3.399], [3.205, 1.602, -3.399], [6.409, 4.807, -3.399], [6.409, 1.602, -3.399], [4.807, 1.602, -2.266], [4.807, 4.807, -2.266], [1.602, 1.602, -2.266], [1.602, 4.807, -2.266], [4.807, 3.205, -1.133], [4.807, 0.0, -1.133], [1.602, 3.205, -1.133], [1.602, 0.0, -1.133], [0.0, 0.0, 0.0], [0.0, 3.205, 0.0], [3.205, 0.0, 0.0], [3.205, 3.205, 0.0], [0.0, 1.602, 1.133], [0.0, 4.807, 1.133], [3.205, 1.602, 1.133], [3.205, 4.807, 1.133], [1.602, 4.807, 2.266], [1.602, 1.602, 2.266], [4.807, 4.807, 2.266], [4.807, 1.602, 2.266], [1.602, 0.0, 3.399], [1.602, 3.205, 3.399], [4.807, 0.0, 3.399], [4.807, 3.205, 3.399], [3.205, 3.205, 4.535], [3.205, 0.0, 4.535], [0.0, 3.205, 4.535], [0.0, 0.0, 4.535], [3.206, 4.807, 5.671], [3.206, 1.602, 5.671], [0.001, 4.807, 5.67], [0.001, 1.602, 5.671], [1.604, 4.807, 6.794], [4.808, 4.807, 6.794], [4.808, 1.603, 6.795], [1.603, 1.603, 6.795], [4.808, 3.205, 7.948], [1.604, 3.205, 7.948], [1.604, 6.41, 7.948], [4.808, 6.41, 7.948], [0.002, 3.206, 9.194], [0.002, 0.001, 9.194], [3.206, 0.0, 9.194], [3.206, 3.206, 9.194], [4.809, 4.808, 10.032], [1.604, 4.808, 10.032], [1.605, 1.603, 10.03], [4.808, 1.603, 10.03], [3.207, 3.206, 11.742], [0.003, 3.205, 11.742], [0.003, 6.411, 11.742], [3.207, 6.411, 11.742], [1.605, 1.604, 13.447], [1.607, 4.809, 13.446], [4.811, 1.604, 13.447], [4.809, 4.809, 13.446], [0.004, 3.205, 15.202], [0.004, 6.413, 15.202], [3.209, 3.206, 15.187], [3.209, 6.412, 15.187], [4.811, 4.81, 16.967], [4.81, 1.605, 16.966], [1.607, 4.809, 16.967], [1.608, 1.605, 16.966], [3.209, 6.416, 18.672], [3.209, 3.204, 18.671], [0.005, 6.412, 18.679], [0.005, 3.207, 18.679]]}}], "notes_on_the_results": {"notes": ["in cell 1 the two interfaces together are rich in the semiconductor's anions, as the search could choose among a face's endings and add atoms; a real contact with fewer to draw on could have another barrier", "at electron barriers under 0.17 eV the Fermi level is inside r²SCAN's own conduction band, whose electrons may hold the barrier up", "the search could add or remove atoms at the chemical potentials given, as if from a reservoir, and the interface energy includes what that gained; had the two crystals been their only source, with pure elements left over, the same cells would give 0.41 J/m², or less if those elements reacted in turn"]}, "run_times": ["structure search with the learned potential PET-MAD, 4 runs (102 to 175 atoms): 665 to 871 s each on 16 vCPUs (AMD EPYC).", "r²SCAN relaxation in our DFT code (102 atoms): 66 s on 16 vCPUs (AMD EPYC).", "r²SCAN single point in our DFT code (102 atoms): 229 s on 16 vCPUs (Intel Xeon)."]}